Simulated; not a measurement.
{"formula": "Cs2(AsF6)Cl", "space_group": "R-3m", "property": "relaxed structure and formation energy", "method": {"name": "r²SCAN", "program": "dft", "known_error": "On oxides and halides in our tests, it missed measured formation enthalpies by 0.07 eV per atom and volumes by 1% on average. Its competing phases and elements may have used any of our builds. Put on one zero, their energies agreed within 0.13 meV per atom in nine of ten, but about one magnetic run in fifty ended in another state."}, "notes": ["A learned potential took the relaxation's first steps, and DFT finished it. No distortion of lower symmetry was looked for, except any that an order of spins or orbitals brings, so the crystal may be unstable against one.", "The hull is built from a list of measured and predicted phases of these elements, in the same method. Most of those were relaxed by a learned potential and then loosely by DFT, which in a few left the potential's cell as it was.", "A label such as Cs1 counts that element's sites, in the structure's order.", "The formation energy is relative to bcc Cs, black As (not its usual form), Cl₂ molecules and F₂ molecules.", "Our list of phases has no other structure of this formula, so none was compared.", "The gap of a halide in r²SCAN is typically 25 to 35% too narrow, by our tests."], "structure": {"cell": {"a": 5.392, "c": 54.613}, "sites": [["Cs", "6c", 0, 0, 0.1173], ["Cs", "6c", 0, 0, 0.284], ["As", "3a", 0, 0, 0], ["As", "3b", 0, 0, 0.5], ["Cl", "6c", 0, 0, 0.4166], ["F", "18h", 0.1516, 0.8484, 0.0185], ["F", "18h", 0.152, 0.848, 0.4816]], "relaxed_in": "r²SCAN", "before_relaxation": {"source": "a calculated one from the Alexandria database", "space_group": "R-3m", "cell": {"a": 5.496, "c": 55.231}, "sites": [["Cs", "6c", 0, 0, 0.1164], ["Cs", "6c", 0, 0, 0.2832], ["As", "3a", 0, 0, 0], ["As", "3b", 0, 0, 0.5], ["Cl", "6c", 0, 0, 0.4164], ["F", "18h", 0.1516, 0.8484, 0.0187], ["F", "18h", 0.1519, 0.8481, 0.4814]]}}, "values": {"formation_energy_eV_per_atom": -2.561, "energy_above_hull_meV_per_atom": 21, "cohesive_energy_eV_per_atom": 3.64, "band_gap_eV": 4.01, "gap_is_direct": false, "least_direct_gap_eV": 4.11, "density_g_per_cm3": 3.55, "volume_Å3_per_atom": 22.91, "magnetic_order": "none", "dimensions_of_bonding": 3, "is_polar": false, "nearest_neighbours_Å": {"As–F": 1.74, "Cs–F": 3.18, "Cs–Cl": 3.62}, "neighbours": {"Cs1 and Cs2": "6 F at 3.18 Å and 3 Cl at 3.62 to 3.63 Å", "As1 and As2": "6 F at 1.74 Å [AsF₆ octahedron]", "Cl": "6 Cs (3 at 3.62 and 3 at 3.63 Å)", "F1 and F2": "1 As at 1.74 Å and 2 Cs at 3.18 Å"}, "lowest_mixture_of_other_formulas": [{"formula": "CsAsF6", "space_group": "R-3", "share_of_atoms": 0.8, "formation_energy_eV_per_atom": -2.666, "structure_is_from": "the Materials Project"}, {"formula": "CsCl", "space_group": "Pm-3m", "share_of_atoms": 0.2, "formation_energy_eV_per_atom": -2.248, "structure_is_from": "the Materials Project"}], "energy_above_that_mixture_meV_per_atom": 21}, "notes_on_the_results": {"notes": ["No moments survive from a start with parallel spins.", "The band gap is indirect, from a point near k = (0.33, 0.29, 0.17) to Γ. The least direct gap lies at Γ. Here k is in the reciprocal axes of the conventional cell."]}, "run_times": {"relaxation_and_ground_state": ["The learned potential PET-MAD, first guess at the structure, which DFT may not use (20 atoms): 12 s on 4 vCPUs (AMD EPYC).", "r²SCAN single point, 2 runs (20 atoms): 22 s (100 k-points) and 38 s (25 k-points, spin-polarised) on 4 vCPUs (Intel Xeon).", "r²SCAN relaxation (20 atoms, 25 k-points, 5 steps): 30 s on 4 vCPUs (Intel Xeon).", "r²SCAN single point with band energies (20 atoms, 25 k-points, bands at 21 k-points): 9 s on 16 vCPUs (Intel Xeon).", "r²SCAN single point with band energies (20 atoms, 25 k-points, bands at 17 k-points): 21 s on 4 vCPUs (Intel Xeon).", "Together these used 11 vCPU-minutes."]}}